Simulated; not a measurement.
{"formula": "Ca3Mg2", "space_group": "P4/mbm", "property": "plasma frequency and Fermi velocity", "method": {"name": "r²SCAN", "program": "The DFT code and BoltzTraP2 26.3.1", "known_error": "In our tests on 28 metals, its plasma frequencies missed the measured ones by 13% in the median and were mostly too high, most of all in the magnets Fe and FeSn, at 1.7 and 2.6 times the measured."}, "notes": ["BoltzTraP2 interpolated the bands from 2728 irreducible k-points. The sums over the Fermi surface are at 300 K, without spin–orbit coupling. The plasma frequency is Drude's, unscreened. All electrons are taken to have one mean free path λ, which isn't calculated. Correlations that make electrons heavier are left out."], "values": {"plasma_frequency_eV": 4.42, "rms_fermi_velocity_1e5_m_per_s": 5.27, "resistivity_times_mean_free_path_1e-16_ohm_m2": 14.1, "lowest_plasma_frequency_eV": 4.36, "highest_plasma_frequency_eV": 4.54, "resistivity_times_mean_free_path_along_best_axis_1e-16_ohm_m2": 14.1, "resistivity_times_mean_free_path_along_worst_axis_1e-16_ohm_m2": 14.1}, "structure": {"cell": {"a": 9.227, "c": 4.108}, "sites": [["Ca", "2a", 0, 0, 0], ["Ca", "4h", 0.1693, 0.6693, 0.5], ["Mg", "4g", 0.3764, 0.8764, 0]], "relaxed_in": "r²SCAN", "starting_structure": "a calculated one from the Alexandria database"}, "ground_state": {"method": "r²SCAN", "program": "dft", "energy_above_hull_meV_per_atom": 51, "magnetic_order": "none"}, "notes_on_the_results": {"notes": ["The plasma frequency is 4.36 eV in the ab plane and 4.54 along c, with a root mean square of 4.42. On their own k-mesh, these sums have 0.94 states per eV and atom at the Fermi level."]}, "run_times": {"this_property": ["r²SCAN single point with band energies (10 atoms, 126 k-points, bands at 36 k-points): 19 s on 4 vCPUs (AMD EPYC).", "r²SCAN single point with band energies, 11 runs (10 atoms, 126 k-points): from 11 s (bands at 72 k-points) to 35 s (bands at 1,364 k-points) on 16 vCPUs (AMD EPYC), summing to 3.8 min.", "BoltzTraP2, band interpolation and Boltzmann transport, 6 runs (10 atoms): from 3 s (8 bands, 36 irreducible k-points) to 54 s (10 bands, 2,728 irreducible k-points) on 4 vCPUs (AMD EPYC), summing to 81 s.", "Together these used 67 vCPU-minutes."]}}